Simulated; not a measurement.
{"formula": "Th2Fe17", "space_group": "R-3m", "property": "plasma frequency and Fermi velocity", "method": {"name": "r²SCAN", "program": "The DFT code and BoltzTraP2 26.3.1", "known_error": "In our tests on 28 metals, its plasma frequencies missed the measured ones by 13% in the median and were mostly too high, most of all in the magnets Fe and FeSn, at 1.7 and 2.6 times the measured."}, "notes": ["BoltzTraP2 interpolated the bands from 1794 irreducible k-points. The sums over the Fermi surface are at 300 K, without spin–orbit coupling. The plasma frequency is Drude's, unscreened. All electrons are taken to have one mean free path λ, which isn't calculated. Correlations that make electrons heavier are left out.", "These are the figures of the magnetic order that is given, and can change much with that order.", "The remaining notes are on the crystal's structure and ground state.", "r²SCAN puts the magnetic metals Cr, Fe and Co too low in energy beside many of their compounds, so one that has been made can seem unstable, most of all where that element is among its competing phases.", "r²SCAN can give a metal moments that are too large, or that the real one lacks, and can choose the wrong order."], "structure": {"cell": {"a": 8.563, "c": 12.672}, "sites": [["Th", "6c", 0, 0, 0.3381], ["Fe", "6c", 0, 0, 0.0942], ["Fe", "9d", 0.5, 0, 0.5], ["Fe", "18f", 0.2914, 0, 0], ["Fe", "18h", 0.1652, 0.8348, 0.1736]], "relaxed_in": "r²SCAN", "starting_structure": "a measured one from the Crystallography Open Database"}, "values": {"plasma_frequency_eV": 3.02, "rms_fermi_velocity_1e5_m_per_s": 2.86, "resistivity_times_mean_free_path_1e-16_ohm_m2": 20.0, "lowest_plasma_frequency_eV": 2.92, "highest_plasma_frequency_eV": 3.07, "resistivity_times_mean_free_path_along_best_axis_1e-16_ohm_m2": 18.7, "resistivity_times_mean_free_path_along_worst_axis_1e-16_ohm_m2": 23.1, "spin_polarisation_of_current_percent": 69}, "ground_state": {"method": "r²SCAN", "program": "dft", "energy_above_hull_meV_per_atom": 13, "magnetic_order": "ferromagnetic"}, "notes_on_the_results": {"notes": ["The plasma frequency is 3.07 eV in the ab plane and 2.92 along c, with a root mean square of 3.02.", "The resistivity times λ is 18.7 × 10⁻¹⁶ Ω m² in the ab plane and 23.1 along c, with a harmonic mean of 20.0.", "The mean plasma frequency is 2.78 eV for the majority spin and 1.18 eV for the minority spin, which add in squares. In these sums the two spins have 0.17 and 0.44 states per eV and atom, with root-mean-square velocities of 5.01 and 1.32 × 10⁵ m/s. With one relaxation time, the current's spin polarisation is 69%, in favour of the majority spin."]}, "run_times": {"this_property": ["r²SCAN single point with band energies, 23 runs (19 atoms, 400 k-points, spin-polarised): from 36 s (bands at 44 k-points) to 90 s (bands at 221 k-points) on 16 vCPUs (AMD EPYC), summing to 27 min.", "BoltzTraP2, band interpolation and Boltzmann transport, 5 runs (19 atoms, 19 bands): from 6 s (44 irreducible k-points) to 38 s (1,794 irreducible k-points) on 4 vCPUs, summing to 72 s.", "Together these used 7.2 vCPU-hours."]}}